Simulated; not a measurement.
{"formula": "Sr2V0.25Cr0.75O4", "space_group": "I4/mmm", "property": "random alloy", "of": {"alloy": "Sr2V1-xCrxO4", "x": 0.75}, "method": {"name": "r²SCAN+U (U = 1 eV on Cr and 1 eV on V) on a special quasirandom cell of 112 atoms, at 0 K and without the entropy of mixing; the gap is HSE06's without spin–orbit coupling, from that cell's highest filled level to its lowest empty one", "program": "The DFT code, and icet 4.0 for the arrangement", "known_error": "In our tests on 44 magnetic insulators of 3d metals, HSE06 missed the measured gap, mostly an edge of absorption, by 0.7 eV on average, and was usually too wide."}, "notes": ["The gap is that of one small arrangement, whose outermost levels may lie on a few atoms, so it can differ in a larger cell.", "In our tests two codes' mixing energies differed by up to 1.3 meV per atom, which here would be 0.05 eV in the interaction parameter.", "HSE06 can hold up the moments of an open d shell, and open a false gap in a compound that is really a metal, or make a real gap far too wide.", "r²SCAN+U can choose the wrong magnetic order for an end member, or give one to a crystal that really has none.", "The cell holds only 4 V atoms, so it is a rough stand-in for a random alloy.", "The distances are means over each shared site's 6 nearest atoms.", "The formation energy is relative to fcc Sr (ferromagnetic in r²SCAN, unlike the real metal; the moments lower that metal by about 8 meV per Sr atom), Cr's fitted energy, V's fitted energy and O₂'s fitted energy."], "caution": "Some of these results are doubtful; see the notes after them.", "values": {"band_gap_eV": 1.89, "mixing_energy_meV_per_atom": -28.4, "interaction_parameter_eV_per_shared_site": -1.06, "formation_energy_eV_per_atom": -2.876, "net_spin_moment_μB_per_atom": null, "mean_sizes_of_spin_moments_in_atomic_spheres_μB": {"Cr": 1.84}, "density_g_per_cm3": 5.28, "volume_Å3_per_atom": 13.07, "volume_above_vegards_law_percent": -0.4, "mean_nearest_neighbour_distances_Å": {"V–O": 1.88, "Cr–O": 1.94}}, "structure": {"cell": {"a": 3.825, "c": 12.507}, "sites": [["Sr", "4e", 0, 0, 0.356], [{"V": 0.25, "Cr": 0.75}, "2a", 0, 0, 0], ["O", "4c", 0, 0.5, 0], ["O", "4e", 0, 0, 0.1562]], "relaxed_in": "r²SCAN+U", "starting_structure": "one between the relaxed Sr2VO4 and Sr2CrO4, both begun in the structure of Sr2VO4, which is a measured one from the Crystallography Open Database"}, "ground_state": {"method": "r²SCAN+U", "program": "dft", "energy_above_hull_meV_per_atom": 4}, "notes_on_the_results": {"notes": ["By a learned potential, Sr2CrO4 would distort in this structure and gain 1 meV per atom. Its energy and volume leave that out, while the alloy's cell was free to distort, so the mixing energy may be too low, and the departure from Vegard's law may be the distortion's.", "Among measured and predicted phases the hull is of Sr9Cr5O18 (Cmc2_1), Sr3V2O8 (R-3m), Sr2CrO4 (Pna2_1) and SrO (Fm-3m), and lies 32 meV per atom below the end members in this structure, from which the mixing energy is taken.", "The cell's spins were started in the antiferromagnetic order that was found for Sr2CrO4, with its ions' orbitals filled as in the end members. No other start was tried, so a lower state may exist, and a real alloy's spins may be disordered. The mixing energy is taken from each end member's own lowest state, which for Sr2VO4 is antiferromagnetic.", "A U can give moments to a compound with one d electron that really has none, as it does the metal SrVO₃, and VO₂, whose ions really pair. An end member here has similarly small moments, so the alloy's values may share that doubt.", "The structure is the supercell's average, in Sr2VO4's symmetry, and the atoms lie up to 0.09 Å from its sites. A learned potential took the relaxation's first steps, and DFT finished it.", "The cell's net moment of 0.04 μB per atom doesn't count as a value, since it may depend on this one arrangement, and on how its spins were started."]}, "run_times": {"this_property": ["r²SCAN+U single point, 20 runs: from 5 s (7 atoms, 100 k-points, spin-polarised) to 1.9 min (14 atoms, 256 k-points, spin-polarised) on 4 vCPUs, summing to 7.6 min.", "r²SCAN+U single point (14 atoms, 144 k-points, spin-polarised, light settings): 7 s on 16 vCPUs (AMD EPYC).", "r²SCAN+U single point (14 atoms, 50 k-points, spin-polarised): 3 s on one H100 GPU.", "r²SCAN+U search for the lowest filling of the orbitals, 7 runs (spin-polarised, light settings): from 4 s to 21 min (both of those: 14 atoms, 3×3×3 k-mesh) on 4 vCPUs, summing to 29 min.", "r²SCAN+U relaxation, 2 runs (spin-polarised): 24 s (7 atoms, 243 k-points, 7 steps) and 77 s (14 atoms, 120 k-points, 16 steps) on 4 vCPUs (Intel Xeon).", "r²SCAN+U relaxation, 2 runs (14 atoms, spin-polarised): 4 s (120 k-points, 3 steps) and 4 s (200 k-points, 6 steps) on one H100 GPU.", "r²SCAN+U relaxation, 2 runs (14 atoms, spin-polarised): 17 s (200 k-points, 2 steps) and 40 s (120 k-points, 14 steps) on 16 vCPUs (AMD EPYC).", "r²SCAN+U single point (14 atoms, 48 k-points, spin-polarised): 49 s on 4 vCPUs (Intel Xeon Platinum 8375C).", "r²SCAN+U single point with band energies, 3 runs (14 atoms, 200 k-points, spin-polarised): from 22 s (bands at 17 k-points) to 68 s (bands at 128 k-points) on 4 vCPUs (Intel Xeon), summing to 2.1 min.", "The learned potential PET-OMat, first guess at the structure, which DFT may not use (7 atoms): 6 s on 4 vCPUs (AMD EPYC).", "r²SCAN+U single point, 15 runs: from 7 s (7 atoms, 100 k-points, spin-polarised) to 26 s (14 atoms, 144 k-points, spin-polarised, light settings) on 4 vCPUs (Intel Xeon), summing to 4.1 min.", "r²SCAN+U single point, 4 runs (spin-polarised): from 13 s (14 atoms, 144 k-points, light settings) to 21 min (112 atoms, 48 k-points) on 16 vCPUs, summing to 22 min.", "r²SCAN+U relaxation, 4 runs (spin-polarised): from 9 s (7 atoms, 400 k-points, 4 steps) to 18 min (112 atoms, 18 k-points, 7 steps) on 16 vCPUs (Intel Xeon), summing to 19 min.", "r²SCAN+U single point with band energies, 4 runs (spin-polarised): from 14 s (14 atoms, 200 k-points, bands at 36 k-points) to 31 min (112 atoms, 48 k-points, bands at 97 k-points) on 16 vCPUs, summing to 51 min.", "The learned potential PET-OMat, relaxations of the shaken end members, with the choice of their supercell (112 atoms): 55 s on 4 vCPUs (AMD EPYC).", "icet and the learned potential PET-OMat, search for a special quasirandom structure, and its relaxation to start DFT from (112 atoms): 48 s on 4 vCPUs (AMD EPYC).", "r²SCAN+U relaxation, unconverged, 3 runs (112 atoms, 18 k-points, spin-polarised, 6 steps): 26 to 42 min each on 16 vCPUs (Intel Xeon), summing to 1.8 h.", "HSE06 single point with band energies (112 atoms, 4 k-points, bands at 2 k-points, spin-polarised): 8.4 min on 32 vCPUs (Intel Xeon).", "Together these used 60 vCPU-hours and 11 s of an H100.", "Its runs, timed or not, include those on its pure end members."]}}